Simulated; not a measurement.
{"formula": "Cs2KSn2Br7", "space_group": "I4/mmm", "property": "Bader charges", "method": {"name": "r²SCAN+rVV10, with Bader's analysis of the density", "program": "our DFT code", "known_error": "In our tests on over 100 crystals, our DFT code's and VASP's mean charges of an element differed by 0.01 e in the median, and by about 0.3 e at most, in perchlorates, where our DFT code's match a calculation with all the electrons."}, "notes": ["Sites are numbered by element in the order of the structure's list, and are given only where an element's atoms differ by 0.05 e or more.", "A Bader charge is not an oxidation state: in a salt it's usually smaller, and in an alloy it also counts how the atoms share the space.", "Our own script averages the atoms' charges, and gives any maximum of the density on a bond between two like atoms of a non-metal or metalloid to those atoms.", "The values leave out spin–orbit coupling.", "The remaining notes are on the crystal's structure and ground state.", "With spin–orbit coupling a gap in r²SCAN+rVV10 is usually too narrow, so it needn't be nearer the real one than the gap without."], "caution": "The crystal's structure or ground state is in some doubt; see the notes after the results.", "values": {"mean_charges_e": {"Cs": 0.87, "K": 0.92, "Sn": 1.17, "Br": -0.71}, "charges_of_unlike_sites_e": {"Br1": -0.71, "Br2": -0.75, "Br3": -0.7}, "mean_basin_volumes_Å3": {"Cs": 41.8, "K": 28.1, "Sn": 21.8, "Br": 43.6}}, "structure": {"cell": {"a": 5.748, "c": 29.117}, "sites": [["Cs", "4e", 0, 0, 0.1787], ["K", "2a", 0, 0, 0], ["Sn", "4e", 0, 0, 0.4001], ["Br", "2b", 0, 0, 0.5], ["Br", "4e", 0, 0, 0.3003], ["Br", "8g", 0, 0.5, 0.0932]], "relaxed_in": "r²SCAN+rVV10", "starting_structure": "a calculated one from the Alexandria database"}, "ground_state": {"method": "r²SCAN+rVV10", "program": "our DFT code", "energy_above_hull_meV_per_atom": 53, "magnetic_order": "none"}, "repeats": [{"of": "Bader's analysis", "report": ["The program critic2 divided VASP's r²SCAN+rVV10 density of our DFT code's structure among the atoms by Bader's method.", "Bader charges, in e, as each element's mean: Cs +0.87, K +0.92, Sn +1.18 and Br −0.71.", "Where an element's atoms differ, their charges by site are: Br1 −0.70, Br2 −0.75 and Br3 −0.70."]}], "notes_on_the_results": {"notes": ["The basins leave out 4% of the cell, where the density is under 0.001 electrons per bohr³.", "The remaining notes are on the crystal's structure and ground state.", "At its size, the gap in r²SCAN+rVV10 is typically 20 to 40% too narrow, by our tests, and can be under half the real one."]}, "run_times": {"this_property": ["Our DFT code, r²SCAN+rVV10 single point with Bader charges (12 atoms, 100 k-points): 38 s on 4 vCPUs (Intel Xeon)."]}}